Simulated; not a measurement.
{"formula": "In2Ga4O9", "space_group": "P-3c1", "property": "phonon spectrum", "method": {"name": "harmonic phonons by finite displacements in r²SCAN", "program": "The DFT code for the forces and phonopy 4.13 for the interpolation, with our own scripts for the force constants and sums", "known_error": "In our tests of r²SCAN on insulators without moments, the highest optical frequency at Γ, without any longitudinal shift, was typically 1.3% from the measured one (91 crystals) and the entropy at 298 K 1.2% (62), with nine in ten within about 6 and 4%, but one soft polar mode was 30% too low."}, "notes": ["The force constants are from frozen waves at 4 distinct wavevectors, on a superlattice that is at least 10 Å across.", "The LO–TO splitting is from Born charges and ε∞ found by perturbation theory with r²SCAN.", "The sums over the modes are given whether or not the crystal survives to each temperature, and leave out anharmonicity and thermal expansion.", "An instability between the calculated wavevectors could be missed, as could a weak one to a uniform strain.", "The Debye temperature is that of a Debye spectrum with the same mean frequency, and can lie far from the usual one, which rests on the sound waves.", "The dispersion's lines are in the reciprocal axes of the conventional cell, and run from Γ up to the wave that doubles the primitive cell. A point with * is interpolated, which is least sure for the lowest branches, and can make a real mode imaginary. At ζ = 0 the longitudinal modes have their shift for that direction.", "The remaining notes are on the crystal's structure and ground state.", "The gap in r²SCAN is typically 20 to 30% too narrow, by our tests."], "values": {"has_imaginary_modes": false, "highest_frequency_cm-1": 681, "optical_frequencies_at_gamma_cm-1": [76, 76, 79, 79, 130, 131, 143, 143, 145, 148, 149, 149, 152, 166, 193, 193, 195, 204, 208, 208, 225, 238, 238, 246, 246, 255, 255, 266, 269, 269, 274, 274, 293, 298, 298, 300, 302, 302, 315, 315, 315, 315, 342, 342, 352, 352, 393, 393, 399, 399, 407, 407, 416, 421, 425, 425, 425, 444, 446, 446, 450, 450, 450, 517, 528, 535, 535, 535, 556, 556, 566, 571, 571, 572, 602, 602, 605, 610, 647, 647, 653, 654, 654, 658, 659, 677, 678], "frequencies_at_zone_boundary_cm-1": {"A": [39, 39, 39, 39, 80, 80, 114, 114, 114, 114, 134, 134, 149, 149, 174, 174, 174, 174, 189, 189, 224, 224, 224, 224, 229, 229, 253, 253, 253, 253, 271, 271, 271, 271, 287, 287, 303, 303, 303, 303, 310, 310, 310, 310, 348, 348, 348, 348, 396, 396, 396, 396, 416, 416, 416, 416, 418, 418, 427, 427, 448, 448, 449, 449, 449, 449, 531, 531, 542, 542, 542, 542, 569, 569, 590, 590, 590, 590, 607, 607, 651, 651, 651, 651, 653, 653, 660, 660, 677, 677], "M": [97, 103, 112, 114, 115, 118, 119, 120, 121, 127, 134, 136, 148, 152, 152, 156, 167, 175, 175, 189, 201, 201, 212, 217, 223, 232, 235, 238, 239, 239, 257, 263, 263, 275, 281, 287, 297, 302, 313, 313, 314, 318, 319, 335, 342, 353, 370, 372, 372, 379, 383, 386, 392, 402, 408, 412, 418, 431, 453, 454, 455, 463, 471, 478, 478, 499, 507, 508, 509, 511, 525, 539, 546, 554, 560, 570, 576, 585, 602, 630, 634, 641, 643, 656, 666, 668, 668, 674, 678, 678], "L": [103, 103, 109, 109, 116, 116, 120, 120, 125, 125, 134, 134, 149, 149, 155, 155, 170, 170, 184, 184, 197, 197, 218, 218, 225, 225, 234, 234, 245, 245, 262, 262, 266, 266, 280, 280, 301, 301, 306, 306, 326, 326, 335, 335, 344, 344, 356, 356, 379, 379, 390, 390, 400, 400, 407, 407, 429, 429, 449, 449, 459, 459, 469, 469, 493, 493, 509, 509, 511, 511, 530, 530, 551, 551, 566, 566, 579, 579, 615, 615, 637, 637, 652, 652, 666, 666, 672, 672, 678, 678]}, "dispersion_cm-1": {"(ζ, 0, 0)": {"ζ = 0": [0, 0, 0, 76, 76, 79, 79, 130, 131, 143, 143, 145, 147, 149, 151, 152, 166, 193, 193, 195, 204, 208, 208, 225, 238, 238, 246, 246, 255, 256, 266, 269, 269, 274, 274, 293, 298, 298, 300, 302, 315, 315, 315, 315, 321, 342, 352, 352, 363, 393, 393, 399, 399, 407, 414, 416, 421, 425, 425, 427, 444, 446, 450, 450, 450, 517, 528, 531, 535, 535, 556, 556, 566, 566, 571, 572, 602, 602, 605, 610, 647, 647, 653, 654, 654, 658, 659, 665, 677, 678], "ζ = 1/4*": [57, 70, 84, 98, 107, 109, 121, 123, 126, 126, 136, 143, 148, 156, 158, 170, 170, 175, 183, 191, 192, 198, 207, 211, 219, 224, 237, 242, 251, 257, 258, 264, 276, 280, 283, 284, 292, 296, 310, 313, 315, 318, 318, 329, 342, 345, 358, 363, 368, 378, 382, 385, 397, 400, 408, 417, 421, 422, 441, 442, 452, 453, 483, 485, 489, 494, 499, 511, 512, 529, 532, 543, 555, 560, 570, 581, 588, 593, 602, 617, 627, 643, 652, 653, 661, 664, 669, 675, 678, 678], "ζ = 1/2": [97, 103, 112, 114, 115, 118, 119, 120, 121, 127, 134, 136, 148, 152, 152, 156, 167, 175, 175, 189, 201, 201, 212, 217, 223, 232, 235, 238, 239, 239, 257, 263, 263, 275, 281, 287, 297, 302, 313, 313, 314, 318, 319, 335, 342, 353, 370, 372, 372, 379, 383, 386, 392, 402, 408, 412, 418, 431, 453, 454, 455, 463, 471, 478, 478, 499, 507, 508, 509, 511, 525, 539, 546, 554, 560, 570, 576, 585, 602, 630, 634, 641, 643, 656, 666, 668, 668, 674, 678, 678]}, "(ζ, ζ, 0)": {"ζ = 0": [0, 0, 0, 76, 76, 79, 79, 130, 131, 143, 143, 145, 147, 149, 151, 152, 166, 193, 193, 195, 204, 208, 208, 225, 238, 238, 246, 246, 255, 256, 266, 269, 269, 274, 274, 293, 298, 298, 300, 302, 315, 315, 315, 315, 321, 342, 352, 352, 363, 393, 393, 399, 399, 407, 414, 416, 421, 425, 425, 427, 444, 446, 450, 450, 450, 517, 528, 531, 535, 535, 556, 556, 566, 566, 571, 572, 602, 602, 605, 610, 647, 647, 653, 654, 654, 658, 659, 665, 677, 678], "ζ = 1/3*": [101, 101, 103, 110, 110, 115, 125, 125, 135, 135, 139, 139, 146, 151, 152, 152, 161, 164, 164, 178, 191, 191, 208, 208, 224, 224, 248, 248, 250, 250, 271, 271, 277, 284, 284, 288, 295, 298, 298, 315, 315, 318, 318, 319, 330, 361, 361, 363, 379, 381, 381, 396, 401, 401, 416, 419, 438, 440, 448, 448, 448, 448, 462, 462, 486, 486, 510, 515, 515, 526, 526, 531, 533, 546, 559, 559, 576, 576, 630, 632, 632, 642, 642, 648, 669, 670, 670, 673, 673, 681], "ζ = 1/2": [97, 103, 112, 114, 115, 118, 119, 120, 121, 127, 134, 136, 148, 152, 152, 156, 167, 175, 175, 189, 201, 201, 212, 217, 223, 232, 235, 238, 239, 239, 257, 263, 263, 275, 281, 287, 297, 302, 313, 313, 314, 318, 319, 335, 342, 353, 370, 372, 372, 379, 383, 386, 392, 402, 408, 412, 418, 431, 453, 454, 455, 463, 471, 478, 478, 499, 507, 508, 509, 511, 525, 539, 546, 554, 560, 570, 576, 585, 602, 630, 634, 641, 643, 656, 666, 668, 668, 674, 678, 678]}, "(0, 0, ζ)": {"ζ = 0": [0, 0, 0, 76, 76, 79, 79, 130, 131, 143, 143, 145, 147, 149, 149, 152, 166, 193, 193, 195, 204, 208, 208, 238, 238, 246, 246, 255, 255, 265, 266, 269, 269, 274, 274, 293, 298, 298, 302, 302, 315, 315, 315, 315, 342, 342, 352, 352, 393, 393, 399, 399, 407, 407, 416, 421, 425, 425, 425, 428, 444, 446, 446, 450, 450, 451, 528, 535, 535, 535, 556, 556, 566, 571, 571, 572, 602, 602, 604, 610, 647, 647, 653, 653, 654, 654, 659, 661, 677, 678], "ζ = 1/4*": [19, 19, 41, 58, 58, 96, 96, 115, 131, 131, 131, 139, 148, 150, 161, 161, 179, 186, 186, 193, 211, 215, 215, 233, 233, 249, 249, 249, 254, 254, 269, 269, 273, 273, 278, 292, 300, 300, 304, 304, 312, 312, 314, 314, 344, 344, 351, 351, 394, 394, 398, 398, 410, 410, 416, 420, 422, 422, 426, 428, 445, 447, 447, 450, 450, 450, 529, 534, 537, 537, 550, 550, 567, 571, 579, 579, 599, 599, 605, 609, 648, 648, 653, 653, 654, 654, 659, 661, 677, 678], "ζ = 1/2": [39, 39, 39, 39, 80, 80, 114, 114, 114, 114, 134, 134, 149, 149, 174, 174, 174, 174, 189, 189, 224, 224, 224, 224, 229, 229, 253, 253, 253, 253, 271, 271, 271, 271, 287, 287, 303, 303, 303, 303, 310, 310, 310, 310, 348, 348, 348, 348, 396, 396, 396, 396, 416, 416, 416, 416, 418, 418, 427, 427, 448, 448, 449, 449, 449, 449, 531, 531, 542, 542, 542, 542, 569, 569, 590, 590, 590, 590, 607, 607, 651, 651, 651, 651, 653, 653, 660, 660, 677, 677]}}, "density_of_states": {"bin_width_cm-1": 40, "percent_of_modes": [0, 1, 7, 9, 7, 6, 8, 9, 6, 6, 6, 6, 6, 5, 4, 4, 9, 0]}, "mean_frequency_cm-1": 362, "mean_frequency_by_element_cm-1": {"In": 182, "Ga": 227, "O": 462}, "debye_temperature_of_the_mean_frequency_K": 694, "widest_gap_cm-1": 0, "zero_point_energy_meV_per_atom": 67.3, "vibrational_free_energy_meV_per_atom": {"50 K": 67, "100 K": 66, "200 K": 58, "298 K": 43, "600 K": -39, "1000 K": -204}, "vibrational_entropy_J_per_K_mol_atoms": {"50 K": 0.8, "100 K": 3.9, "200 K": 11.4, "298 K": 18.2, "600 K": 33.1, "1000 K": 45.3}, "isochoric_heat_capacity_J_per_K_mol_atoms": {"50 K": 2.2, "100 K": 7.1, "200 K": 14.8, "298 K": 19.0, "600 K": 23.1, "1000 K": 24.3}, "isochoric_specific_heat_at_298_K_J_per_g_K": 0.437, "mean_on_site_force_constant_N_per_m": {"In": 299, "Ga": 255, "O": 220}, "rms_displacement_along_one_axis_at_298_K_Å": {"In": 0.061, "Ga": 0.063, "O": 0.07}, "rms_displacement_along_one_axis_at_0_K_Å": {"In": 0.032, "Ga": 0.036, "O": 0.052}, "rms_displacement_by_axis_at_298_K_Å": {"In": {"c": 0.064, "perpendicular to c": 0.06}, "Ga": {"c": 0.067, "perpendicular to c": 0.061}, "O": {"c": 0.075, "perpendicular to c": 0.067}}}, "structure": {"cell": {"a": 5.158, "c": 13.838}, "sites": [["In", "4c", 0, 0, 0.1397], ["Ga", "4d", "1/3", "2/3", 0.019], ["Ga", "4d", "1/3", "2/3", 0.3108], ["O", "6f", 0.6785, 0, 0.25], ["O", "12g", 0.0295, 0.3876, 0.419]], "relaxed_in": "r²SCAN", "starting_structure": "a calculated one from the Alexandria database"}, "ground_state": {"method": "r²SCAN", "program": "dft", "energy_above_hull_meV_per_atom": 51, "magnetic_order": "none"}, "notes_on_the_results": {"notes": ["The optical frequencies at Γ are without the shift of the longitudinal modes, which takes none above the highest.", "The zone's boundary is listed only where a wave doubles the cell. The softest mode there has 43% of its kinetic energy on Ga, 36% on In and 21% on O, and moves the atoms mostly perpendicular to c.", "The spectrum has no gap wider than 6 cm⁻¹."]}, "run_times": {"this_property": ["r²SCAN single point (30 atoms, 72 k-points): 23 s on 4 vCPUs (AMD EPYC).", "r²SCAN single point, 70 runs: from 17 s (30 atoms, 72 k-points) to 92 s (60 atoms, 36 k-points) on 16 vCPUs, summing to 46 min.", "r²SCAN DFPT permittivity and Born charges with their ground state (30 atoms, 54 k-points, further k-points of its own for the field's response): 41 s on 16 vCPUs (AMD EPYC).", "phonopy, phonon spectrum and thermal properties from given force constants (30 atoms): 28 s on 4 vCPUs (Intel Xeon).", "phonopy, phonon density of states from given force constants (30 atoms): 10 s on 4 vCPUs (Intel Xeon).", "phonopy, phonon dispersion from given force constants (30 atoms): 2 s on 4 vCPUs (Intel Xeon).", "Together these used 13 vCPU-hours."]}}